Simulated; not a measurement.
{"formula": "LiAlCr4S8", "space_group": "F-43m", "property": "band gap", "method": {"name": "HSE06, without phonons or spin–orbit coupling", "program": "dft", "known_error": "In our tests on 44 magnetic insulators of 3d metals, HSE06 missed the measured gap, mostly an edge of absorption, by 0.7 eV on average, and was usually too wide."}, "notes": ["Whether the gap is direct is judged in the zone of the magnetic cell, which is twice as large as the crystal's primitive cell and folds its bands.", "HSE06 can open a false gap in a magnetic chalcogenide, pnictide or intermetallic compound of V, Cr, Fe, Co or Ni that is really a metal, or make a real gap far too wide: in one of our tests three times the measured one.", "Excitations within a partly filled d shell can absorb light far below this gap.", "The remaining notes are on the crystal's structure and ground state.", "r²SCAN can choose the wrong magnetic order, or give one to a crystal that really has none."], "structure": {"cell": {"a": 10.015}, "sites": [["Li", "4a", 0, 0, 0], ["Al", "4c", 0.25, 0.25, 0.25], ["Cr", "16e", 0.6285, 0.6285, 0.6285], ["S", "16e", 0.3818, 0.3818, 0.3818], ["S", "16e", 0.8638, 0.8638, 0.8638]], "relaxed_in": "r²SCAN", "starting_structure": "a calculated one, made by putting other elements into a structure from the Materials Project or the Crystallography Open Database and relaxing it with the learned potential PET-OMat"}, "values": {"band_gap_eV": 2.58, "gap_type": "indirect", "least_direct_gap_eV": 2.7}, "ground_state": {"method": "r²SCAN", "program": "dft", "energy_above_hull_meV_per_atom": 0, "band_gap_eV": 1.82, "magnetic_order": "antiferromagnetic"}, "run_times": {"this_property": ["HSE06 single point with band energies (28 atoms, 3×3×3 k-mesh, bands at 5 k-points, spin-polarised): 60 s on 16 vCPUs (Intel Xeon)."]}}